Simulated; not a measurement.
{"title": "H₂(g) + Cl* → H* + HCl(g), at a surface In atom on InSb(110)", "sort": "exchange with a surface group", "process": "epitaxy on InSb from the vapour, or its doping, pretreatment or contamination", "equation": "H₂(g) + Cl* → H* + HCl(g)", "surface": "InSb(110): unreconstructed, and the face of cleavage rather than the usual one of growth. It is clean but for the reacting site. The site is two bonded surface atoms (In and Sb), of which the first bears Cl and the second H. The step takes place at the first of those two atoms. In the equation, * marks a group on the surface.", "molecules": ["hydrogen"], "series": [{"series": "exchange with a surface group, as the crystal changes (reaction: H₂(g) + Cl* → H* + HCl(g); face: (110); cover of the other sites: none; other atom's group: H)", "what_changes": "the crystal", "here": "InSb, at a surface In atom"}, {"series": "exchange with a surface group, as the reaction changes (crystal: InSb; face: (110); cover of the other sites: none; other atom's group: H; at a surface In atom)", "what_changes": "the reaction", "here": "H₂(g) + Cl* → H* + HCl(g)"}], "method": {"slab": "The slab has 5 atomic layers, and was built at the bulk's r²SCAN+rVV10 lattice constants. Its lowest layer is held, as is the underside's ending of H. The top's reconstruction and cover were chosen, and weren't tested against others. For this record DFT relaxed all but the 24 held atoms of the slab's 74 (In₃₀Sb₃₀H₁₃Cl), in a periodic cell of 13.83 by 13.04 Å at 90° (1.80 nm²) that is 30 Å high.", "dft": "Plane-wave PAW DFT in our DFT code, with a cutoff of 510 eV (around which the plane waves fade out), a 2×2 mesh of k-points shifted from Γ by 0.5 and 0.5 of a step, Gaussian smearing of 0.02 eV and a dipole correction. Each gas is one molecule in a box, at the same cutoff. Structures were converged on r²SCAN+rVV10's own forces, to 0.03 eV/Å unless a doubt says otherwise, by our optimiser, in which a learned potential only chooses the next point. Each energy is then a single point with a search for lower electronic states, magnetic ones included. The values in HSE06-D3(BJ), rev-vdW-DF2, RPBE and ωB97M-V are such single points on r²SCAN+rVV10's structures, and not those methods' own minima or saddles. RPBE has no dispersion term, so can put a state that dispersion binds, as it does a large adsorbed molecule, far too high.", "search": "Paths were searched with the potential PET-MAD (PET-MAD-S 1.6, learned from r²SCAN without spin), with D3(BJ) added. From 3 choices of reacting atoms it relaxed 97 poses with the bonds half made, tried to climb from 3 of them to saddles, and drove the bonds from 10 other starts, and found 11 paths, repeats included. A first search, which drew the gas to the group's own site, gave a higher path. This one drew it to the bare atoms beside that site. 2 of the lowest paths were then tried in DFT. The record gives one that runs downhill from the gas if there is one, and otherwise the lowest, preferring those without side reactions. Each saddle has a negative curvature in DFT, and was followed down on both sides. A lower path, or another reaction altogether, may exist. Any barrier between the gas and the path's start wasn't searched for in DFT.", "zero_point_terms": "They are harmonic, from the vibrations of 11 atoms at and around the reacting bonds, with all the others held. Each is for r²SCAN+rVV10's own states, and needn't suit a method whose value is between others.", "warnings": "The optimiser's points go through the program's interface for dynamics, which can warn of a trajectory's energy whenever the search jumps to an unrelated structure. A real change of electronic state at a given structure shows against its single point, and is then listed as a doubt."}, "known_errors": ["This sort of step hasn't been checked against measurements. Where 17 of our saddles' energies from the gas were set against experiments, mostly for small molecules on silicon and metals, r²SCAN+rVV10 was off by 0.38 eV on average (70% of their mean size), and too low in 16. On the same structures the error was 0.30 eV (55%) in rev-vdW-DF2, 0.28 eV (51%) in RPBE.", "In 94 random steps of this kind, a second search with two to four times the tries found a path more than 0.1 eV lower, or one with no barrier, in 6, where barriers averaged 1.0 eV. Six slower ones hadn't ended, and neither search can find a mechanism that wasn't among its routes.", "On our structures, mostly of non-metals, VASP's single points repeated 133 of r²SCAN+rVV10's barriers to 0.008 eV on average (1% of their mean size), and 159 reaction energies to 0.012 eV (1%). A finer k-mesh moved such values by under 0.01 eV on average (under 1%), and by 0.17 eV at most.", "Energies are electronic ones, extrapolated to no smearing, with no zero-point, thermal or entropy terms and no spin–orbit coupling. They hold for this slab and coverage, and the slab's size wasn't varied for this case."], "reacting_bonds": {"site_and_mechanism": "the molecule's H atom bonds to the surface group's Cl atom, and the rest of the molecule stays on the surface", "bonds_to_form": ["H76–Cl74"], "bonds_to_break": ["H75–H76"], "pairs_that_the_search_drew_together": ["H75–In7"], "bonds_free_to_break_or_stay": ["In8–Cl74"]}, "outcome": "One saddle was found on the path. The path's largest rise is from the path's start to the products apart.", "values": [{"quantity": "barrier", "definition": "The energy of the saddle less that of the path's start.", "eV": {"r²SCAN+rVV10": 1.01, "HSE06-D3(BJ)": 0.96, "rev-vdW-DF2": 1.03, "RPBE": 1.07, "ωB97M-V": 0.93}, "agreement": "The slab's 4 methods with dispersion span 0.10 eV, or 10% of r²SCAN+rVV10's value.", "zero_point_term_to_add_eV": {"r²SCAN+rVV10": 0.01}}, {"quantity": "saddle's energy from the gas", "definition": "The energy of the saddle less that of the reactants apart. It's negative where the saddle lies below the gas's level.", "eV": {"r²SCAN+rVV10": 0.92, "HSE06-D3(BJ)": 0.84, "rev-vdW-DF2": 0.96, "RPBE": 1.09, "ωB97M-V": 0.81}, "agreement": "The slab's 4 methods with dispersion agree on the sign, and span 0.15 eV, or 16% of r²SCAN+rVV10's value. RPBE, without dispersion, has the same sign as r²SCAN+rVV10.", "zero_point_term_to_add_eV": {"r²SCAN+rVV10": 0.08}}, {"quantity": "reverse barrier", "definition": "The energy of the saddle less that of the path's end.", "eV": {"r²SCAN+rVV10": 0.11, "HSE06-D3(BJ)": 0.1, "rev-vdW-DF2": 0.11, "RPBE": 0.08, "ωB97M-V": 0.03}, "agreement": "The slab's 4 methods with dispersion span 0.08 eV, or 73% of r²SCAN+rVV10's value.", "zero_point_term_to_add_eV": {"r²SCAN+rVV10": 0.01}}, {"quantity": "largest rise", "definition": "Each method's own largest rise from one state to a later one, between the reactants and the products, among the states that it calculated. In r²SCAN+rVV10 it's from the path's start to the products apart.", "eV": {"r²SCAN+rVV10": 1.4, "HSE06-D3(BJ)": 1.4, "rev-vdW-DF2": 1.35, "RPBE": 1.09, "ωB97M-V": 1.35}, "agreement": "The slab's 4 methods with dispersion span 0.05 eV, or 4% of r²SCAN+rVV10's value.", "zero_point_term_to_add_eV": {"r²SCAN+rVV10": -0.02}}, {"quantity": "adsorption energy", "definition": "The energy of the path's start less that of the reactants apart. It's negative where the gas binds, before it reacts. Only places near the reacting sites were searched.", "eV": {"r²SCAN+rVV10": -0.09, "HSE06-D3(BJ)": -0.12, "rev-vdW-DF2": -0.07, "RPBE": 0.02, "ωB97M-V": -0.13}, "agreement": "The slab's 4 methods with dispersion agree on the sign, and span 0.06 eV.", "zero_point_term_to_add_eV": {"r²SCAN+rVV10": 0.06}}, {"quantity": "reaction energy", "definition": "The energy of the products apart less that of the reactants apart. It's negative where the step releases energy. The surface after was relaxed from this path's end, and may not be in its lowest form.", "eV": {"r²SCAN+rVV10": 1.31, "HSE06-D3(BJ)": 1.28, "rev-vdW-DF2": 1.27, "RPBE": 1.08, "ωB97M-V": 1.23}, "agreement": "The slab's 4 methods with dispersion agree on the sign, and span 0.08 eV, or 6% of r²SCAN+rVV10's value. RPBE, without dispersion, has the same sign as r²SCAN+rVV10.", "zero_point_term_to_add_eV": {"r²SCAN+rVV10": 0.04}}, {"quantity": "reaction energy before anything leaves", "definition": "The energy of the path's end less that of the reactants apart.", "eV": {"r²SCAN+rVV10": 0.81, "HSE06-D3(BJ)": 0.74, "rev-vdW-DF2": 0.85, "RPBE": 1.01, "ωB97M-V": 0.77}, "agreement": "The slab's 4 methods with dispersion agree on the sign, and span 0.11 eV, or 14% of r²SCAN+rVV10's value. RPBE, without dispersion, has the same sign as r²SCAN+rVV10.", "zero_point_term_to_add_eV": {"r²SCAN+rVV10": 0.07}}, {"quantity": "desorption energy of what leaves", "definition": "The energy of the products apart less that of the path's end. It includes the surface's relaxation afterwards, and no barrier to it was searched for.", "eV": {"r²SCAN+rVV10": 0.5, "HSE06-D3(BJ)": 0.54, "rev-vdW-DF2": 0.42, "RPBE": 0.07, "ωB97M-V": 0.46}, "agreement": "The slab's 4 methods with dispersion agree on the sign, and span 0.12 eV, or 24% of r²SCAN+rVV10's value. RPBE, without dispersion, has the same sign as r²SCAN+rVV10.", "zero_point_term_to_add_eV": {"r²SCAN+rVV10": -0.02}}], "rate_constants": {"about": "log₁₀ of rates in s⁻¹ over one saddle at one site, by harmonic transition-state theory. Each takes its method's energies, and r²SCAN+rVV10's quantum vibrations of the atoms that the zero-point terms cover, with those under 50 cm⁻¹ raised to that. The spread is that of the methods with dispersion. It isn't the whole error, since tunnelling, other paths, anharmonic motion and the other atoms' entropy are left out. None is given where a barrier is too low for the theory, or from a molecule that the method binds by under 3kT. They haven't been checked against measurements, and aren't rates of growth or etching.", "tables": [{"of": "From the gas over the saddle. It's for a free site and an ideal gas at 1 Torr, and holds while adsorbed molecules mostly desorb again. None is given where they would mostly fill the site. The products lie above this saddle, so the whole step can be far slower.", "rates": [{"celsius": 300, "log10_per_second": {"r²SCAN+rVV10": -4.4, "HSE06-D3(BJ)": -3.8, "rev-vdW-DF2": -4.8, "RPBE": -6.0, "ωB97M-V": -3.5}, "spread_in_decades": 1.3}, {"celsius": 400, "log10_per_second": {"r²SCAN+rVV10": -3.2, "HSE06-D3(BJ)": -2.6, "rev-vdW-DF2": -3.5, "RPBE": -4.5, "ωB97M-V": -2.4}, "spread_in_decades": 1.1}, {"celsius": 500, "log10_per_second": {"r²SCAN+rVV10": -2.3, "HSE06-D3(BJ)": -1.8, "rev-vdW-DF2": -2.5, "RPBE": -3.4, "ωB97M-V": -1.5}, "spread_in_decades": 1.0}]}, {"of": "Backwards from the path's end over the saddle. The molecule can desorb instead, so this doesn't rank gases by how readily they react.", "rates": [{"celsius": 300, "log10_per_second": {"r²SCAN+rVV10": 11.5, "HSE06-D3(BJ)": 11.5, "rev-vdW-DF2": 11.5, "RPBE": null, "ωB97M-V": 12.1}, "spread_in_decades": 0.6}, {"celsius": 400, "log10_per_second": {"r²SCAN+rVV10": 11.6, "HSE06-D3(BJ)": 11.7, "rev-vdW-DF2": 11.7, "RPBE": null, "ωB97M-V": 12.2}, "spread_in_decades": 0.6}, {"celsius": 500, "log10_per_second": {"r²SCAN+rVV10": 11.8, "HSE06-D3(BJ)": 11.8, "rev-vdW-DF2": 11.8, "RPBE": null, "ωB97M-V": 12.3}, "spread_in_decades": 0.5}]}]}, "notes": ["A separate search over sites and conformers found no product of this equation alone that lies more than 0.05 eV below this path's."], "states": {"about": "All of these are r²SCAN+rVV10's, unless a key names another method. An atom's number is its place in the cell, and a bonded neighbour is any atom within about 1.3 times the sum of the covalent radii, which at a saddle can be a mere contact. Energies count from the surface before the step, with any arriving gas far away. An imaginary wavenumber is from DFT's curvature along a direction that the optimiser's model gave, so its size is a lower limit. Stiff vibrations are the harmonic ones above 1300 cm⁻¹, of the atoms around the reacting bonds alone. A slab's gap and edges are those of the whole thin slab at its k-points, surface states and underside included, so they aren't the material's own. Those points omit Γ, so they can overstate even the slab's gap, and serve only to compare states. Where a molecule has no bound empty level, its LUMO is a state of its box. The dipole is the whole cell's, and is positive where its positive end is on top.", "in_order": [{"state": "the surface before the step", "is": "a minimum", "lengths_Å": {"In8–Cl74": 2.4}, "stiff_vibrations_per_cm": [1938], "bonded_neighbours_Å": {"In7": "Sb6 2.76, Sb19 2.77, Sb4 2.83", "In8": "Cl74 2.40, Sb5 2.80, Sb20 2.81, Sb4 2.93", "Cl74": "In8 2.40"}, "bader_charges_e": {"In7": 0.49, "In8": 0.81, "Cl74": -0.66}, "gap_eV": {"r²SCAN+rVV10": 1.5, "HSE06-D3(BJ)": 1.82}, "band_edges_from_the_vacuum_eV": {"r²SCAN+rVV10": {"highest_filled": -5.3, "lowest_empty": -3.79}, "HSE06-D3(BJ)": {"highest_filled": -5.43, "lowest_empty": -3.61}}, "dipole_e_Å": -0.01}, {"state": "the arriving gas", "is": "a molecule of H₂", "lengths_Å": {"H75–H76": 0.74}, "stiff_vibrations_per_cm": [4431], "bonded_neighbours_Å": {"H75": "H76 0.74", "H76": "H75 0.74"}, "bader_charges_e": {"H75": 0.0, "H76": 0.0}, "homo_lumo_gap_eV": {"r²SCAN+rVV10": 10.91, "HSE06-D3(BJ)": 11.48}}, {"state": "the path's start", "is": "a minimum", "energy_eV": -0.09, "lengths_Å": {"H76–Cl74": 3.93, "H75–H76": 0.75, "H75–In7": 2.91, "In8–Cl74": 2.4}, "stiff_vibrations_per_cm": [1941, 4327], "bonded_neighbours_Å": {"In7": "Sb6 2.77, Sb19 2.77, Sb4 2.83", "In8": "Cl74 2.40, Sb5 2.80, Sb20 2.81, Sb4 2.92", "Cl74": "In8 2.40", "H75": "H76 0.75", "H76": "H75 0.75"}, "bader_charges_e": {"In7": 0.52, "In8": 0.81, "Cl74": -0.66, "H75": -0.02, "H76": 0.01, "sum over the atoms from the gas": -0.01}, "gap_eV": {"r²SCAN+rVV10": 1.52, "HSE06-D3(BJ)": 1.83}, "dipole_e_Å": 0.03}, {"state": "the saddle", "is": "a saddle", "energy_eV": 0.92, "lengths_Å": {"H76–Cl74": 1.3, "H75–H76": 2.2, "H75–In7": 1.76, "In8–Cl74": 3.05}, "angles_deg": {"H75–H76–Cl74": 169, "In8–Cl74–H76": 97}, "imaginary_wavenumber_per_cm": 23, "stiff_vibrations_per_cm": [1619, 1934, 2705], "bonded_neighbours_Å": {"In7": "H75 1.76, Sb6 2.83, Sb19 2.83, Sb4 2.91", "In8": "Sb20 2.78, Sb5 2.79, Sb4 2.83", "Cl74": "H76 1.30", "H75": "In7 1.76", "H76": "Cl74 1.30"}, "bader_charges_e": {"In7": 0.67, "In8": 0.56, "Cl74": -0.34, "H75": -0.38, "H76": 0.33}, "gap_eV": {"r²SCAN+rVV10": 1.53, "HSE06-D3(BJ)": 1.85}, "dipole_e_Å": 0.27}, {"state": "the path's end", "is": "a minimum", "energy_eV": 0.81, "lengths_Å": {"H76–Cl74": 1.34, "H75–H76": 3.76, "H75–In7": 1.74, "In8–Cl74": 2.93}, "stiff_vibrations_per_cm": [1730, 1933, 2116], "bonded_neighbours_Å": {"In7": "H75 1.74, Sb6 2.82, Sb19 2.84, Sb4 2.92", "In8": "Sb20 2.78, Sb5 2.79, Sb4 2.84, Cl74 2.93", "Cl74": "H76 1.34, In8 2.93", "H75": "In7 1.74", "H76": "Cl74 1.34"}, "bader_charges_e": {"In7": 0.68, "In8": 0.58, "Cl74": -0.39, "H75": -0.34, "H76": 0.31}, "gap_eV": {"r²SCAN+rVV10": 1.52, "HSE06-D3(BJ)": 1.84}, "dipole_e_Å": 0.21}, {"state": "the surface after the step", "is": "a minimum", "lengths_Å": {"H75–In7": 1.74}, "stiff_vibrations_per_cm": [1737, 1932], "bonded_neighbours_Å": {"In7": "H75 1.74, Sb6 2.82, Sb19 2.83, Sb4 2.94", "In8": "Sb5 2.76, Sb20 2.78, Sb4 2.83", "H75": "In7 1.74"}, "bader_charges_e": {"In7": 0.69, "In8": 0.49, "H75": -0.34}, "gap_eV": {"r²SCAN+rVV10": 1.5, "HSE06-D3(BJ)": 1.81}, "band_edges_from_the_vacuum_eV": {"r²SCAN+rVV10": {"highest_filled": -5.08, "lowest_empty": -3.58}, "HSE06-D3(BJ)": {"highest_filled": -5.21, "lowest_empty": -3.39}}, "dipole_e_Å": 0.22}, {"state": "the leaving gas", "is": "a molecule of HCl", "lengths_Å": {"H76–Cl74": 1.28}, "stiff_vibrations_per_cm": [2969], "bonded_neighbours_Å": {"Cl74": "H76 1.28", "H76": "Cl74 1.28"}, "bader_charges_e": {"Cl74": -0.29, "H76": 0.29}, "homo_lumo_gap_eV": {"r²SCAN+rVV10": 7.77, "HSE06-D3(BJ)": 8.29}}]}, "structures": {"about": "Positions in Å of the reacting groups and the atoms that hold them, with the vacuum along +z. The slab is periodic in its plane, so two bonded atoms may be printed a cell apart. The minima and saddles are r²SCAN+rVV10's.", "the path's start": "Sb4 2.36 4.94 16.43; Sb5 6.94 4.51 17.00; Sb6 -2.35 4.51 16.97; In7 -0.22 6.05 16.10; In8 4.90 6.39 16.56; Sb19 -0.01 8.12 14.26; Sb20 4.63 8.03 14.29; Cl74 4.56 7.89 18.40; H75 -0.11 7.84 18.40; H76 0.64 7.76 18.38", "the saddle": "Sb4 2.24 4.82 16.35; Sb5 6.94 4.54 16.98; Sb6 -2.27 4.58 17.00; In7 -0.16 6.44 16.71; In8 4.76 6.08 16.18; Sb19 -0.01 8.00 14.35; Sb20 4.60 8.11 14.28; Cl74 3.82 7.70 18.59; H75 0.39 7.42 18.07; H76 2.56 7.70 18.28", "the path's end": "Sb4 2.20 4.96 16.44; Sb5 6.90 4.58 16.99; Sb6 -2.31 4.54 16.98; In7 -0.28 6.48 16.74; In8 4.75 6.18 16.21; Sb19 -0.02 7.99 14.35; Sb20 4.62 8.12 14.22; Cl74 4.20 8.06 18.38; H75 -0.02 7.52 18.11; H76 3.42 9.00 17.83"}, "run_times": ["relaxations with the learned potential PET-MAD and D3(BJ) (74 atoms): 26 s on 8 vCPUs (AMD EPYC).", "search for the step's paths with the learned potential PET-MAD and D3(BJ), 2 runs (76 atoms): 864 to 1,199 s each on 16 vCPUs (Intel Xeon).", "r²SCAN+rVV10 relaxation in our DFT code, with the learned potential PET-MAD choosing the steps, 12 runs (74 to 76 atoms): 73 to 390 s each on 16 vCPUs (AMD EPYC, Intel Xeon).", "r²SCAN+rVV10 single point in our DFT code, with a search for lower electronic states, 18 runs (74 to 76 atoms): 127 to 468 s each on 16 vCPUs (AMD EPYC, Intel Xeon).", "r²SCAN+rVV10 relaxation of a molecule in our DFT code, with the learned potential PET-MAD choosing the steps, 3 runs (2 atoms): 11 to 30 s each on 8 vCPUs (AMD EPYC, Intel Xeon).", "r²SCAN+rVV10 single point of a molecule in our DFT code, with a search for lower electronic states, 3 runs (2 atoms): 12 to 30 s each on 8 vCPUs (AMD EPYC, Intel Xeon).", "r²SCAN+rVV10 search for saddles and their ends in our DFT code, with the learned potential PET-MAD choosing the steps, 2 runs (76 atoms): 857 to 2,670 s each on 16 vCPUs (AMD EPYC, Intel Xeon).", "rev-vdW-DF2 single point of a molecule in our DFT code, with a search for lower electronic states, 3 runs (2 atoms): 9 to 22 s each on 8 vCPUs (AMD EPYC, Intel Xeon).", "RPBE single point of a molecule in our DFT code, with a search for lower electronic states, 3 runs (2 atoms): 6 to 13 s each on 8 vCPUs (AMD EPYC, Intel Xeon).", "HSE06-D3(BJ) single point of a molecule in our DFT code, with a search for lower electronic states, 3 runs (2 atoms): 9 to 25 s each on 8 vCPUs (AMD EPYC, Intel Xeon).", "ωB97M-V single point of a molecule in our DFT code, with a search for lower electronic states, 3 runs (2 atoms): 22 to 32 s each on 8 vCPUs (AMD EPYC).", "rev-vdW-DF2 single point in our DFT code, with a search for lower electronic states (74 atoms): 299 s on 16 vCPUs (Intel Xeon).", "RPBE single point in our DFT code, with a search for lower electronic states (74 atoms): 166 s on 16 vCPUs (Intel Xeon).", "HSE06-D3(BJ) single point in our DFT code, with a search for lower electronic states (74 atoms): 31 s on one H100.", "ωB97M-V single point in our DFT code, with a search for lower electronic states (74 atoms): 98 s on one H100.", "rev-vdW-DF2 single points on 4 structures in our DFT code, with a search for lower electronic states, 2 runs (76 atoms): 520 to 605 s each on 16 vCPUs (Intel Xeon).", "RPBE single points on 4 structures in our DFT code, with a search for lower electronic states, 2 runs (76 atoms): 460 to 903 s each on 16 vCPUs (AMD EPYC, Intel Xeon).", "HSE06-D3(BJ) single points on 4 structures in our DFT code, with a search for lower electronic states, 2 runs (76 atoms): 105 to 111 s each on one H100.", "ωB97M-V single points on 4 structures in our DFT code, with a search for lower electronic states, 2 runs (76 atoms): 405 to 419 s each on one H100.", "r²SCAN+rVV10 force constants by finite differences in our DFT code, 10 runs (74 to 76 atoms): 632 to 3,925 s each on 16 vCPUs (AMD EPYC, Intel Xeon).", "r²SCAN+rVV10 force constants by finite differences in our DFT code, 3 runs (2 atoms): 22 to 47 s each on 8 vCPUs (AMD EPYC, Intel Xeon).", "search for the lowest product with the learned potential PET-MAD and D3(BJ) (76 atoms): 123 s on 16 vCPUs (AMD EPYC)."]}